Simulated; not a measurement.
{"formula": "MgWO4", "space_group": "P2/c", "property": "vacancy", "of": {"defect": "W vacancy", "charge": 0}, "method": {"name": "r²SCAN supercell, relaxed in a fixed cell", "program": "dft", "known_error": "In 25 pure metals the vacancy's energy was 0.3 eV from the measured one on average and up to 1.1 eV off, and five vacancies other than O's in compounds with a gap were 0.2 to 1.1 eV too low; no alloy or metallic compound was checked, and of magnetic compounds only two oxides, whose O vacancies were 0.3 and 0.9 eV too high."}, "notes": ["It is in a supercell of 96 atoms that repeats every 11.0 Å.", "In the compound the chemical potential of W is at most its element's, and wherever it is lower, the vacancy costs less by as much.", "Only the neutral defect was calculated, though in a crystal with a gap a charged one may cost less.", "The values leave out spin–orbit coupling.", "The remaining notes are on the crystal's structure and ground state.", "In a wide-gap oxide of Ti, V, Nb, Ta, Mo or W, the gap in r²SCAN is typically 0 to 15% below the measured edge of absorption, by our tests."], "caution": "The crystal's structure or ground state is in some doubt; see the notes after the results.", "values": {"formation_energy_with_its_atom_put_in_its_element_eV": 14.23, "the_same_with_no_atom_moved_eV": 19.53, "element_as": "bcc W (space group Im-3m)", "change_of_net_moment_muB": 0.0}, "structure": {"cell": {"a": 4.685, "b": 5.687, "c": 4.923, "beta": 90.5}, "sites": [["Mg", "2e", 0, 0.1713, 0.25], ["W", "2f", 0.5, 0.6827, 0.25], ["O", "4g", 0.243, 0.1229, 0.5995], ["O", "4g", 0.284, 0.3926, 0.0633]], "relaxed_in": "r²SCAN", "starting_structure": "a measured one from the Crystallography Open Database"}, "ground_state": {"method": "r²SCAN", "program": "dft", "energy_above_hull_meV_per_atom": 0, "magnetic_order": "none"}, "notes_on_the_results": {"notes": ["Relaxing moves the nearest atoms: 6 O by between 1.05 Å inwards and 0.47 Å outwards. That counts only the distance from the site, and the whole move is up to 1.74 Å. The distances that shorten by 0.4 Å or more, to under 3.6 Å, are 1 O–O from 2.82 to 1.29 Å, 1 O–O from 2.76 to 1.41 Å, 1 O–W from 4.67 to 3.17 Å, 1 Mg–O from 3.42 to 2.92 Å, 1 Mg–O from 4.77 to 3.22 Å, 2 O–O from 2.78 to 2.31 Å and 3 more, which may include new bonds.", "Some of its spins oppose each other, with up to 0.6 μB on one atom. The crystal's gap in r²SCAN is 3.80 eV, and the vacancy leaves 1.0 electrons in it, about 0.3 eV above the valence band, and 2.0 empty states in it, about 2.1 eV above the valence band. Further filled levels lie up to about 0.2 eV above the valence band.", "A learned potential (PET-OMat) gave DFT its first guess. It also pushed the atoms around this vacancy to look for other minima, and the lowest that it reached in that way led DFT to the form that counts. Such a search can miss a still lower one. Six further starting structures for DFT had a new bond or two between the vacancy's anions. Those gave no clearly lower form. Also relaxed: the same site from a starting structure with bonded anions, 0.37 eV higher (its largest move is O's 1.90 Å, its shortest new contact is O–O at 1.36 Å and its highest filled level lies about 1.4 eV above the valence band); the same site from a starting structure with bonded anions, 1.04 eV higher (its largest move is O's 1.70 Å, its shortest new contact is O–O at 1.28 Å and its highest filled level lies about 0.9 eV above the valence band); the same site from a starting structure with bonded anions, 1.66 eV higher (its largest move is O's 2.48 Å, its shortest new contact is O–O at 1.38 Å and its highest filled level lies about 2.1 eV above the valence band); the same site from a starting structure with bonded anions, 2.13 eV higher; the same site from the undistorted crystal, 3.21 eV higher; the same site from a starting structure with bonded anions, 3.64 eV higher; the same site from a starting structure with bonded anions, 4.30 eV higher.", "The remaining notes are on the crystal's structure and ground state.", "Only estimates put some other structures of this formula higher, so one may still be lower. They rest partly on a stored DFT result in the DFT code's r²SCAN, and partly on a structure that a learned potential relaxed, and DFT didn't."]}, "run_times": {"this_property": ["The learned potential PET-OMat, relaxations of a supercell with a vacancy (95 atoms, 1 defect position): 2.0 min on 16 vCPUs (Intel Xeon).", "r²SCAN relaxation in a fixed cell, 13 runs (9 k-points): from 52 s (96 atoms, 6 steps) to 6.3 min (95 atoms, spin-polarised, 16 steps) on 16 vCPUs (AMD EPYC), summing to 34 min.", "r²SCAN single point, 19 runs (95 atoms, spin-polarised): from 47 s to 2.8 min (both of those: 9 k-points) on 16 vCPUs (AMD EPYC), summing to 25 min.", "r²SCAN single point, 2 runs (12 atoms): 7 s (72 k-points) and 10 s (128 k-points) on 4 vCPUs (AMD EPYC).", "Together these used 16 vCPU-hours.", "Its runs, timed or not, include those on the perfect crystal, but not any shared ones behind its element's energy."]}}